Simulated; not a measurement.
{"formula": "Ta4NbV", "space_group": "C2/m", "property": "orbital make-up of the electronic states", "method": {"name": "r²SCAN, with Löwdin's projections of the states", "program": "our DFT code", "known_error": "In our tests on 61 crystals, our DFT code and VASP agreed within 0.05 eV on a centre and 1 point on a share nine times in ten, but another choice of orbitals often changes a share by 10 to 60% of itself, and typically moves a centre by 0.1 eV, or by 0.3 for an early metal's d and 0.7 for a metal's p."}, "notes": ["Our DFT code projects the states on free atoms' orbitals, made orthogonal by Löwdin's method, and our own script averages over energy, so counts and shares are approximate.", "A shell's centre is the mean energy of the middle 80% of its filled states, over all its element's atoms, and its marks are the means around their 10% and 90% points. Its count includes its share of the bonds, so a formally empty shell has one too.", "Energies are from the Fermi level, and states are counted down to −17 eV. A shell may have gaps between its marks, so its centre is a mean and needn't be a level. Weight in a distant band can pull a mark far out, and the centre too.", "Densities of states are of both spins, and are converged to about 5%, except beside narrow peaks and in dips. Those at the Fermi level are averaged over about 0.1 eV, so beside a steep edge they take in its tail.", "The rest of the states lies in shells that aren't named, such as most elements' outer s, or in no orbital, as between the atoms. Most metals' empty p shells aren't projected on, so their neighbours' counts and shares take in part of that weight.", "These states are calculated without spin–orbit coupling, which would split Ta 5d.", "The remaining notes are on the crystal's structure and ground state.", "r²SCAN can give a metal moments that are too large, or that the real one lacks, and can choose the wrong order."], "caution": "The crystal's structure or ground state is in some doubt; see the notes after the results.", "values": {"filled_shells": {"Ta 5d": {"electrons_per_atom": 4.0, "centre_eV": -1.79, "lower_mark_eV": -3.7, "upper_mark_eV": -0.4}, "Nb 4d": {"electrons_per_atom": 4.4, "centre_eV": -1.73, "lower_mark_eV": -3.7, "upper_mark_eV": -0.3}, "V 3d": {"electrons_per_atom": 3.8, "centre_eV": -1.4, "lower_mark_eV": -3.1, "upper_mark_eV": -0.3}}, "states_at_the_fermi_level_per_eV_per_atom": 1.09, "mean_states_per_eV_per_atom_in_ranges_from_the_fermi_level": {"−1.5 to 0 eV": 1.47, "−0.3 to 0 eV": 1.33, "0 to 0.3 eV": 0.96, "0 to 1.5 eV": 0.64}, "shares_at_the_fermi_level_percent": {"Ta 5d": 54, "V 3d": 16, "Nb 4d": 14, "the rest": 16}, "states_at_the_fermi_level_per_eV_per_atom_of_its_element": {"Ta 5d": 0.89, "Nb 4d": 0.92, "V 3d": 1.02}}, "structure": {"cell": {"a": 10.357, "b": 3.271, "c": 6.505, "beta": 108.36}, "sites": [["Ta", "4i", 0.3378, 0, 0.172], ["Ta", "4i", 0.3363, 0, 0.6654], ["Nb", "2a", 0, 0, 0], ["V", "2c", 0, 0, 0.5]], "relaxed_in": "r²SCAN", "starting_structure": "a calculated one from the Alexandria database"}, "ground_state": {"method": "r²SCAN", "program": "our DFT code", "energy_above_hull_meV_per_atom": 49, "magnetic_order": "antiferromagnetic"}, "notes_on_the_results": {"notes": ["Within 1.5 eV of the Fermi level the density of states, per eV and atom and averaged over about 0.1 eV, is highest (1.75) at the lower end of that range. Within 1.5 eV of the Fermi level it is lowest (0.32) at +1.15 eV.", "The remaining notes are on the crystal's structure and ground state.", "A non-collinear magnetic order, of which none was calculated, is likely to be lower."]}, "run_times": {"this_property": ["Our DFT code, r²SCAN single point with density of states (24 atoms, 140 k-points, 672-point k-mesh for the density of states, spin-polarised): 3.1 min on 16 vCPUs (AMD EPYC)."]}}